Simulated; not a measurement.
{"formula": "Pd9CuSn2", "space_group": "P4/mmm", "property": "Bader charges", "method": {"name": "r²SCAN, with Bader's analysis of the density", "program": "our DFT code", "known_error": "In our tests on over 100 crystals, our DFT code's and VASP's mean charges of an element differed by 0.01 e in the median, and by about 0.3 e at most, in perchlorates, where our DFT code's match a calculation with all the electrons."}, "notes": ["Sites are numbered by element in the order of the structure's list, and are given only where an element's atoms differ by 0.05 e or more.", "A Bader charge is not an oxidation state: in a salt it's usually smaller, and in an alloy it also counts how the atoms share the space.", "Our own script averages the atoms' charges, and gives any maximum of the density on a bond between two like atoms of a non-metal or metalloid to those atoms.", "Electrons between the atoms, as in an electride, count as an atom's unless the density has a maximum there.", "The values leave out spin–orbit coupling."], "structure": {"cell": {"a": 3.986, "c": 11.649}, "sites": [["Pd", "1a", 0, 0, 0], ["Pd", "2e", 0, 0.5, 0.5], ["Pd", "2g", 0, 0, 0.3297], ["Pd", "4i", 0, 0.5, 0.1582], ["Cu", "1c", 0.5, 0.5, 0], ["Sn", "2h", 0.5, 0.5, 0.3255]], "relaxed_in": "r²SCAN", "starting_structure": "a calculated one from the Alexandria database"}, "values": {"mean_charges_e": {"Pd": -0.23, "Cu": 0.3, "Sn": 0.89}, "charges_of_unlike_sites_e": {"Pd1": -0.12, "Pd2": -0.27, "Pd3": -0.28, "Pd4": -0.21}, "mean_basin_volumes_Å3": {"Pd": 15.9, "Cu": 11.6, "Sn": 15.3}}, "ground_state": {"method": "r²SCAN", "program": "our DFT code", "energy_above_hull_meV_per_atom": 37, "magnetic_order": "none"}, "run_times": {"this_property": ["Our DFT code, r²SCAN single point with Bader charges (12 atoms, 486 k-points): 40 s on 4 vCPUs (Intel Xeon)."]}}